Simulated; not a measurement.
{"property": "core-level binding energies and their shifts (XPS)", "surface": "bare Si(100), with buckled dimers (p(2×2))", "species": "Ta(NtBu)(NEt2)3 ((tert-butylimido)tris(diethylamido)tantalum), adsorbed whole. 2 of its N are each bonded to 1 Si of the surface; its Ta is bonded to 1 Si of the surface.", "structure_from": "r²SCAN+rVV10 in our DFT code relaxed it, after a search with a learned potential. It's the lowest structure found in which the adsorbate stays whole, but the search also met a lower product of a reaction. In that functional it lies at -3.43 eV from the clean slab and the free adsorbate.", "series": ["Core levels after adsorption of compounds of Ta on bare Si(100), with buckled dimers (p(2×2)), changing the ligands", "Core levels after adsorption of Ta(NtBu)(NEt2)3 on the bare (100) faces of group IV, changing the crystal", "Core levels after adsorption of Ta(NtBu)(NEt2)3 on Si(100), changing how the surface is ended"], "slab": "The slab was cut from the bulk crystal, with 7 atomic layers and an H-capped back. The lowest 2 layers and their H are held. Its pattern was then repeated in a wider cell. Here its cell has 112 Si, 71 H, Ta, 16 C and 4 N in all, on 2.36 nm², which makes 0.42 of the added species per nm². The p(2×2) buckling stands in for the real face's closely related c(4×2).", "definition": "A binding energy is the energy that takes one electron out of that atom's core shell, with the other electrons relaxed and the nuclei held, as in the main line of an X-ray photoelectron spectrum (XPS). It counts from the clean face's vacuum level, with the substrate's own lines held where they are on the clean face, as spectra are aligned in practice. A measured spectrum counts from the sample's Fermi level, and so lies several eV lower, so it's the distances between the lines here, the substrate's included, that compare with one. A shift is this line less the other, so that a positive one is a higher binding energy. Its initial-state part is the change in the depth of the shell's Kohn–Sham level without a hole, and its final-state part is the rest, which is negative where the hole is better screened. Satellites, multiplets and vibrations are left out.", "method": "Plane-wave PAW DFT in VASP 6.6.1, in r²SCAN, HSE06 and PBEsol, all on that one structure, with a cutoff of 450 eV, real-space projectors, Gaussian smearing of 0.05 eV, a shifted 2×2 mesh, and the Coulomb kernel cut off across the vacuum. The PAW files are Si_GW, H, Ta_pv, C and N_GW. Each energy is the difference of two self-consistent total energies, with and without the hole (ΔSCF). The hole is spherical and has no spin, and the rest of the core is frozen. The runs have no spin. The electron leaves the slab. Our own classical correction turns the thin slab, with a hole in every cell, into a thick solid with one hole. It treats the hole as a charge in a layered dielectric (after Komsa and Pasquarello, Phys. Rev. Lett. 110, 095505, 2013), whose permittivity is the slab's own answer to a field in r²SCAN. With a hole the bands' fillings are held, with few or no empty bands, so VASP's warnings of too few bands and of their order are expected. The energy is minimised until a step gains under 3 meV, or for at most 16 steps (twice, if those still gain over 30), in PBEsol from the ground state's orbitals, and then in each other functional from the last one's. That aims at the state which grows out of the ground state, though where the hole pulls an empty level down, electrons can drift into it. HSE06 took one point of that mesh, plus r²SCAN's change from there to the whole mesh. Charges are Bader's, from critic2, and count the hole's own. They're only a rough guide to a shift, since a hole makes its atom's basin swell, and the border between two atoms of one element moves easily. So a species' gain of Bader electrons overstates what the hole draws from the slab, most of all where its atom is bonded to the surface. A bond here is a distance within about 0.4 Å of the sum of two covalent radii.", "scale": "The calculation gives only differences, so each functional is made to match one measured line of each element, which no shift depends on: Ta 4f7/2 at 21.6 eV from the Fermi level in tantalum (as given by the X-Ray Data Booklet), with HSE06 made to match r²SCAN on TaCl5 gas instead; N 1s at 405.52 eV in NH3 gas (as given by Jana and Herbert, 2023); C 1s at 290.84 eV in CH4 gas (as given by Wang and Chong, 2025); Si 2p3/2 at 107.1 eV in SiH4 gas (our estimate from the 107.3 eV that Ozaki et al., 2016 give for Si 2p, which we take for the doublet's centre). ", "known_errors": "Our lab check was on bare and ended faces of Si, Ge, diamond and SiC, small organic molecules on Si and Ge, and bare III–V faces. r²SCAN missed 31 measured shifts between two lines of one element in one sample by 0.12 eV on average, or 25% of their mean size (HSE06 by 0.12 eV and PBEsol by 0.14 eV), and by 0.6 at most, and had the right sign in 24 of the 25 of 0.2 eV or more. It missed 6 distances between lines of unlike elements by 0.17 eV on average, or 0.06% (HSE06 by 0.16 eV and PBEsol by 0.24 eV), and by 0.3 at most. In a change of those from one species or surface to another it missed by 0.23 eV, or 25% of the changes' mean size. That met our own marks. It had no case like this one, with such a species on this sort of substrate, so these values' errors may be larger. A transition metal's own line in a compound is less sure: r²SCAN missed 6 measured shifts of Ti, Cr, Fe and Co between gases by 0.45 eV on average, or 18% (HSE06 by 0.30 eV). The scale of Ta is set in a metallic crystal, and carries over to other materials less well. On such scales r²SCAN's binding energies of gases were off from measurements by -0.1 to +0.1 eV for Sn, -1.2 to -0.3 eV for Ti, -1.1 to -0.3 eV for Cr, +0.3 to +0.4 eV for Fe and +0.2 to +0.9 eV for Co (at most 0.3%), and no other element was tested. A distance between such a line and another element's has that error too, and shifts between like compounds should be surer. On the molecules by which we chose the PAW files, r²SCAN's shifts differed on average from those of all-electron PySCF, whose whole core relaxes, by 0.19 eV for Ta (6%; 3 molecules; 0.07 eV in the final-state part alone), 0.04 eV for N (1%; 8 molecules; 0.02 eV in the final-state part alone), 0.05 eV for C (1%; 10 molecules; 0.03 eV in the final-state part alone) and 0.18 eV for Si (7%; 6 molecules; 0.11 eV in the final-state part alone). In tests on a few insulators and semiconductors, a line moved by 0.03 eV on average and 0.16 at most with the holes twice as far apart, at the same coverage (21 holes, in PBEsol); by 0.03 eV on average and 0.10 at most with a thicker slab (9 holes, in PBEsol); by 0.01 eV on average and 0.08 at most with a finer k-mesh (15 holes, in PBEsol); by 0.03 eV on average and 0.13 at most with a cutoff of 600 eV and exact projectors (9 holes, in r²SCAN). No shift of a surface species from a free molecule was checked against measurements, and such a one also has the error of the face's vacuum level. The lines are for this coverage, and include the field of the species in the other cells. In three PBEsol tests outside metals, a quarter of the coverage moved a line by 0.14 to 0.37 eV, or 14 to 27% of the species' change to the vacuum level. A line also depends on its structure: bonds 0.02 Å shorter moved one molecule's Hf 4f by 0.22 eV.", "substrate": {"about": "Its own lines are of a hole on one atom near the clean slab's middle, which is only 4 Å under its outermost atoms, moved by their initial-state shifts to the mean of that element's atoms there.", "binding_energy_eV": {"Si 2p3/2": {"r²SCAN": 104.24, "HSE06": 104.29, "PBEsol": 104.34}}, "standard_deviation_of_those_atoms'_levels_in_r²SCAN_eV": {"Si": 0.17}, "electronic_permittivity_in_the_slab's_middle_in_r²SCAN": 12.9, "change_of_the_vacuum_level_from_the_clean_face's_in_r²SCAN_eV": -1.16}, "lines": [{"line": "Ta 4f7/2", "atom": "Ta1", "which_is": "Ta in Ta(NtBu)(NEt2)3, bonded to 4 N, and to Si of the surface", "atoms_like_it_with_itself": 1, "bond_lengths_ang": {"N": [1.76, 2.01, 2.3, 2.35], "surface Si": [2.92]}, "height_over_the_clean_face's_outermost_heavy_atom_ang": 2.1, "doubt": "Its energy was slow to settle, probably as electrons drifted into a level that the hole pulls down. So every functional's value may include some or all of that transfer, and a measured line may be split, or lie higher. ", "binding_energy_eV": {"r²SCAN": 29.61, "HSE06": 29.46, "PBEsol": 29.18}, "shifts": [{"from": "free Ta(NtBu)(NEt2)3's Ta bonded to 4 N", "eV": {"r²SCAN": 0.78, "HSE06": 0.74, "PBEsol": 0.73}, "initial-state_part_in_r²SCAN_eV": 2.47, "final-state_part_in_r²SCAN_eV": -1.69}], "in_r²SCAN": {"bader_charge_without_and_with_the_hole_e": [2.23, 1.89], "species'_gain_of_bader_electrons_with_the_hole": 0.56, "correction_for_the_hole's_images_already_included_eV": 1.58}}, {"line": "N 1s", "atom": "N2", "which_is": "N in Ta(NtBu)(NEt2)3, bonded to 2 C and Ta, and to Si of the surface", "atoms_like_it_with_itself": 2, "bond_lengths_ang": {"C": [1.49, 1.5], "Ta": [2.35], "surface Si": [1.88]}, "height_over_the_clean_face's_outermost_heavy_atom_ang": 1.5, "binding_energy_eV": {"r²SCAN": 404.09, "HSE06": 404.15, "PBEsol": 404.18}, "shifts": [{"from": "free Ta(NtBu)(NEt2)3's N bonded to 2 C and Ta", "eV": {"r²SCAN": 1.27, "HSE06": 1.29, "PBEsol": 1.19}, "initial-state_part_in_r²SCAN_eV": 2.82, "final-state_part_in_r²SCAN_eV": -1.55}], "in_r²SCAN": {"bader_charge_without_and_with_the_hole_e": [-1.46, -1.3], "species'_gain_of_bader_electrons_with_the_hole": 0.27, "range_of_the_like_atoms'_initial-state_shifts_from_this_one_eV": [0.0, 0.12], "correction_for_the_hole's_images_already_included_eV": 1.51}}, {"line": "C 1s", "atom": "C3", "which_is": "C in Ta(NtBu)(NEt2)3, bonded to 2 H, N and C", "atoms_like_it_with_itself": 6, "bond_lengths_ang": {"H": [1.09, 1.09], "N": [1.5], "C": [1.52]}, "height_over_the_clean_face's_outermost_heavy_atom_ang": 2.1, "binding_energy_eV": {"r²SCAN": 290.55, "HSE06": 290.56, "PBEsol": 290.49}, "shifts": [{"from": "free Ta(NtBu)(NEt2)3's C bonded to 2 H, N and C (the mean of 6 such atoms, at 290.82 eV in r²SCAN, which lie from 290.63 to 291.03)", "eV": {"r²SCAN": -0.27, "HSE06": -0.31, "PBEsol": -0.34}, "initial-state_part_in_r²SCAN_eV": 1.38, "final-state_part_in_r²SCAN_eV": -1.65}], "in_r²SCAN": {"bader_charge_without_and_with_the_hole_e": [0.29, -0.81], "species'_gain_of_bader_electrons_with_the_hole": 0.22, "range_of_the_like_atoms'_initial-state_shifts_from_this_one_eV": [-0.21, 0.08], "correction_for_the_hole's_images_already_included_eV": 1.55}}, {"line": "N 1s", "atom": "N4", "which_is": "N in Ta(NtBu)(NEt2)3, bonded to C and Ta", "atoms_like_it_with_itself": 1, "bond_lengths_ang": {"C": [1.45], "Ta": [1.76]}, "height_over_the_clean_face's_outermost_heavy_atom_ang": 3.0, "binding_energy_eV": {"r²SCAN": 402.32, "HSE06": 402.37, "PBEsol": 402.49}, "shifts": [{"from": "free Ta(NtBu)(NEt2)3's N bonded to C and Ta", "eV": {"r²SCAN": 0.76, "HSE06": 0.76, "PBEsol": 0.7}, "initial-state_part_in_r²SCAN_eV": 2.24, "final-state_part_in_r²SCAN_eV": -1.48}], "in_r²SCAN": {"bader_charge_without_and_with_the_hole_e": [-1.18, -1.1], "species'_gain_of_bader_electrons_with_the_hole": 0.37, "correction_for_the_hole's_images_already_included_eV": 1.59}}, {"line": "N 1s", "atom": "N5", "which_is": "N in Ta(NtBu)(NEt2)3, bonded to 2 C and Ta", "atoms_like_it_with_itself": 1, "bond_lengths_ang": {"C": [1.47, 1.48], "Ta": [2.01]}, "height_over_the_clean_face's_outermost_heavy_atom_ang": 3.6, "binding_energy_eV": {"r²SCAN": 403.31, "HSE06": 403.27, "PBEsol": 403.49}, "shifts": [{"from": "free Ta(NtBu)(NEt2)3's N bonded to 2 C and Ta", "eV": {"r²SCAN": 0.49, "HSE06": 0.42, "PBEsol": 0.5}, "initial-state_part_in_r²SCAN_eV": 2.01, "final-state_part_in_r²SCAN_eV": -1.52}], "in_r²SCAN": {"bader_charge_without_and_with_the_hole_e": [-1.2, -1.16], "species'_gain_of_bader_electrons_with_the_hole": 0.35, "correction_for_the_hole's_images_already_included_eV": 1.69}}, {"line": "C 1s", "atom": "C6", "which_is": "C in Ta(NtBu)(NEt2)3, bonded to N and 3 C", "atoms_like_it_with_itself": 1, "bond_lengths_ang": {"N": [1.45], "C": [1.53, 1.53, 1.54]}, "height_over_the_clean_face's_outermost_heavy_atom_ang": 3.5, "binding_energy_eV": {"r²SCAN": 291.29, "HSE06": 291.34, "PBEsol": 291.33}, "shifts": [{"from": "free Ta(NtBu)(NEt2)3's C bonded to N and 3 C", "eV": {"r²SCAN": 0.48, "HSE06": 0.45, "PBEsol": 0.4}, "initial-state_part_in_r²SCAN_eV": 1.66, "final-state_part_in_r²SCAN_eV": -1.18}], "in_r²SCAN": {"bader_charge_without_and_with_the_hole_e": [0.44, -0.67], "species'_gain_of_bader_electrons_with_the_hole": 0.24, "correction_for_the_hole's_images_already_included_eV": 1.71}}, {"line": "C 1s", "atom": "C7", "which_is": "C in Ta(NtBu)(NEt2)3, bonded to 3 H and C", "atoms_like_it_with_itself": 9, "bond_lengths_ang": {"H": [1.09, 1.09, 1.09], "C": [1.52]}, "height_over_the_clean_face's_outermost_heavy_atom_ang": 4.1, "binding_energy_eV": {"r²SCAN": 290.29, "HSE06": 290.25, "PBEsol": 290.28}, "shifts": [{"from": "free Ta(NtBu)(NEt2)3's C bonded to 3 H and C (the mean of 6 such atoms, at 290.05 eV in r²SCAN, which lie from 289.90 to 290.23)", "eV": {"r²SCAN": 0.24, "HSE06": 0.19, "PBEsol": 0.22}, "initial-state_part_in_r²SCAN_eV": 1.35, "final-state_part_in_r²SCAN_eV": -1.11}], "in_r²SCAN": {"bader_charge_without_and_with_the_hole_e": [-0.03, -1.1], "species'_gain_of_bader_electrons_with_the_hole": 0.2, "range_of_the_like_atoms'_initial-state_shifts_from_this_one_eV": [-0.19, 0.12], "correction_for_the_hole's_images_already_included_eV": 1.79}}, {"line": "Si 2p3/2", "atom": "Si8", "which_is": "surface Si bonded to 3 Si, and to N of the species", "atoms_like_it_with_itself": 2, "bond_lengths_ang": {"Si": [2.36, 2.37, 2.39], "species N": [1.88]}, "height_over_the_clean_face's_outermost_heavy_atom_ang": -0.3, "binding_energy_eV": {"r²SCAN": 104.67, "HSE06": 104.73, "PBEsol": 104.74}, "shifts": [{"from": "the substrate's own line", "eV": {"r²SCAN": 0.43, "HSE06": 0.44, "PBEsol": 0.4}, "initial-state_part_in_r²SCAN_eV": 0.32, "final-state_part_in_r²SCAN_eV": 0.11}], "in_r²SCAN": {"bader_charge_without_and_with_the_hole_e": [0.41, -0.51], "range_of_the_like_atoms'_initial-state_shifts_from_this_one_eV": [0.0, 0.06], "correction_for_the_hole's_images_already_included_eV": 1.37}}, {"line": "Si 2p3/2", "atom": "Si9", "which_is": "surface Si bonded to 3 Si, and to Ta of the species", "atoms_like_it_with_itself": 1, "bond_lengths_ang": {"Si": [2.33, 2.37, 2.37], "species Ta": [2.92]}, "height_over_the_clean_face's_outermost_heavy_atom_ang": -0.2, "binding_energy_eV": {"r²SCAN": 103.59, "HSE06": 103.66, "PBEsol": 103.79}, "shifts": [{"from": "the substrate's own line", "eV": {"r²SCAN": -0.66, "HSE06": -0.63, "PBEsol": -0.55}, "initial-state_part_in_r²SCAN_eV": -0.6, "final-state_part_in_r²SCAN_eV": -0.06}], "in_r²SCAN": {"bader_charge_without_and_with_the_hole_e": [-0.07, -1.34], "correction_for_the_hole's_images_already_included_eV": 1.37}}], "agreement_of_the_functionals": {"shifts_whose_sign_they_agree_on": 9, "shifts_whose_sign_they_disagree_on": 0, "their_mean_span": "0.07 eV, or 12% of the shifts' mean size"}, "clean_face's_top_atoms'_binding_energies_in_r²SCAN_eV": ["Si bonded to 3 Si, 0.0 Å deep: 103.74", "Si bonded to 4 Si, 1.5 Å deep: 104.27", "Si bonded to 3 Si, 0.7 Å deep: 104.46"], "structure": {"about": "In Å, with z along the outward normal. The atoms with lines are numbered, and the rest of the species and the slab's nearest atoms follow.", "cell_ang": [[15.375, 0.0, 0.0], [0.0, 15.375, 0.0], [0.0, 0.0, 27.0]], "atoms": ["Ta1 0.00 0.00 0.00", "N2 1.61 1.61 -0.57", "C3 2.92 1.15 0.02", "N4 0.83 -1.27 0.89", "N5 -0.68 1.14 1.51", "C6 1.58 -2.40 1.41", "C7 -2.75 2.53 2.00", "Si8 1.72 1.39 -2.43", "Si9 1.53 -0.97 -2.29", "C 1.20 -3.69 0.66", "C 1.28 -2.56 2.90", "C 3.08 -2.18 1.20", "H 0.18 -4.01 0.88", "H 1.87 -4.50 0.96", "H 1.30 -3.54 -0.42", "H 1.78 -3.45 3.29", "H 0.20 -2.68 3.06", "H 1.63 -1.70 3.46", "H 3.42 -1.28 1.72", "H 3.31 -2.08 0.14", "H 3.64 -3.03 1.59", "C -3.15 -3.38 -0.59", "C -1.84 -2.64 -0.34", "N -1.89 -1.17 -0.59", "C -3.07 -0.59 0.16", "C -3.14 -1.01 1.62", "H -3.41 -3.39 -1.65", "H -3.99 -2.96 -0.04", "H -3.02 -4.41 -0.28", "H -1.05 -3.05 -0.98", "H -1.52 -2.78 0.69", "H -3.99 -0.87 -0.35", "H -2.99 0.50 0.07", "H -3.48 -2.03 1.74", "H -3.84 -0.36 2.14", "H -2.17 -0.91 2.10", "C -1.37 2.43 1.35", "C -0.48 0.81 2.93", "C 0.18 1.91 3.76", "H -3.14 3.53 1.83", "H -2.71 2.37 3.08", "H -3.45 1.82 1.58", "H -0.74 3.23 1.76", "H -1.48 2.63 0.28", "H -1.45 0.58 3.38", "H 0.11 -0.10 2.97", "H -0.47 2.77 3.91", "H 0.42 1.50 4.75", "H 1.11 2.25 3.30", "C 3.02 1.28 1.53", "C 1.36 3.02 -0.15", "C 2.53 3.96 -0.37", "H 4.00 0.91 1.83", "H 2.26 0.68 2.04", "H 2.94 2.31 1.86", "H 3.05 0.11 -0.28", "H 3.73 1.71 -0.44", "H 0.49 3.38 -0.71", "H 1.09 3.02 0.90", "H 2.22 4.98 -0.11", "H 3.40 3.71 0.23", "H 2.85 3.98 -1.42", "Si -2.10 -0.74 -2.42", "Si -0.25 -1.48 -3.69", "Si -0.18 2.11 -3.63", "Si 3.50 -1.52 -3.47", "Si 3.73 2.10 -3.51", "Si 5.65 1.63 -2.17", "Si -6.00 -0.99 -2.14", "Si -1.96 1.64 -2.18", "Si -2.09 -6.18 -2.17", "Si -4.10 -1.45 -3.51", "Si 1.72 6.80 -2.17", "Si -3.92 -5.56 -3.57", "Si 3.55 6.19 -3.56", "Si -4.03 -3.50 -4.78", "Si 3.64 0.31 -5.03", "Si 3.66 4.14 -4.78", "Si -0.20 0.33 -5.15"]}, "run_times": ["the ground state of a slab in VASP, in PBEsol and then r²SCAN, with its answer to a field (204 atoms): 1,089 s on 32 vCPUs (AMD EPYC).", "the ground state of a slab in VASP, in PBEsol and then r²SCAN and then HSE06 (204 atoms): 2,872 s on 32 vCPUs (AMD EPYC).", "a core hole of a slab in VASP, in PBEsol and then r²SCAN, 9 runs (204 atoms): 483 to 856 s each on 32 vCPUs (AMD EPYC, Intel Xeon).", "a core hole of a slab in VASP, in PBEsol and then r²SCAN and then HSE06, 9 runs (204 atoms): 1,484 to 2,720 s each on 32 vCPUs (AMD EPYC, Intel Xeon)."]}